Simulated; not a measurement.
{"step": "SiH3OCH(CH2N(CH3)2)(CH3)* → SiH2OCH(CH2N(CH3)2)(CH3)* + H*", "face": "Ni(111)", "about": "Part of a network of reactions for the thermal atomic layer deposition of Ni on itself. The slab was cut from the crystal at rev-vdW-DF2's lattice (a = 3.497 Å), and is 6.1 Å thick, with its lowest 50% of atoms held. It's a magnet in rev-vdW-DF2, with up to 0.7 μB on an atom, and the learned potentials that proposed its structures take no spin. In rev-vdW-DF2's tests of this slab with Cl, CO and an adatom, a finer k-mesh than the energies' moved an energy of adsorption by up to 0.01 eV (0.8%), a wider cell (where the site was the same) by 0.007 eV (0.4%), and more held layers by 0.01 eV (0.6%), where the percentages are of those energies' mean size. r²SCAN+rVV10 makes the clean slab a stronger magnet than rev-vdW-DF2 does (0.81 μB an atom against 0.65), and can stand apart on it: counted from CH₄ and H₂, it puts a C atom 0.48 eV higher, against at most 0.13 on the pure metals without spin.", "method": "Plane-wave PAW DFT in our DFT code. rev-vdW-DF2 made the structures and vibrations, from starts that learned potentials proposed, and r²SCAN+rVV10, optB88-vdW and RPBE are single points on those structures. optB88-vdW is close kin to rev-vdW-DF2, so their agreement shows little, and RPBE has no dispersion, so it binds large fragments too weakly. A star marks what is adsorbed. Each fragment is alone in its cell on a clean face, where a film that grows is crowded and rough. Energies are electronic, with no zero-point energy unless they say so. The slab is Ni64, with its lowest 32 atoms held, in a cell of 0.85 nm² by 27.5 Å, with a dipole correction. Its k-mesh is 2×2 shifted for structures and 3×3 shifted for energies, which are extrapolated from a Gaussian smearing of 0.2 eV. Each energy had a search for lower electronic states. rev-vdW-DF2's also tested for a magnet, and the other methods have spin only where it found one. Wavenumbers are with the slab held still, so by the reduced mass the stretch of a bond to one of its atoms is too low, by up to about half where that atom is much the lighter. Reactants and products are each at their lowest found, and apart, from runs that aren't among those timed here. For a metal complex that any cycle doses, a whole silane, H2, O2, O3 and N2O, that is only among the forms in which it lands from the gas. Free molecules and solids were relaxed in rev-vdW-DF2 too, in cells and meshes of their own, and each method has one cutoff for them and the slab. Atoms count as bonded within 1.22 times the sum of their covalent radii plus 0.1 Å, and hollows of different stacking aren't told apart.", "search": "The learned potential PET-MAD began 36 scans and 80 guesses with the bonds half made, and refined the lowest. Another learned potential climbed from 32 copies of the lowest tops. DFT tried 4 of the lowest paths, and a lower one may exist. Moves between sites and conformers are taken to be faster than the step. One calculator jumped between all these structures, which is the likely cause of any warning on its trajectory's energy.", "known_errors": ["Against 15 barriers of small molecules on Ru, Rh, Ir and NiAl, derived from measurements (three are those of functionals that match molecular beams, one of them RPBE), the mean absolute error was 0.41 eV (46% of the mean size) in rev-vdW-DF2, 0.50 (55%) in r²SCAN+rVV10, 0.35 (39%) in optB88-vdW and 0.16 (18%) in RPBE. On average rev-vdW-DF2 put the 7 from the gas 0.56 eV (77%) too low, the 5 splittings on the surface 0.29 eV (31%) too low and the 3 recombinations 0.28 eV (22%) too high. In rev-vdW-DF2, 29 differences between them of over 0.2 eV (0.87 on average) were 58% off, and 86% had the right sign. So rev-vdW-DF2 missed our pass mark (0.2 eV and 25%, with differences under 50% off and 85% right in sign). RPBE met it. Trends between faces are barely tested. No measured case had a halogen, a precursor or a large ligand, or was on Mo or a silicide.", "A random 162 steps were searched again on PET-MAD alone, about three times as hard and from another seed. In rev-vdW-DF2 its top was over 0.1 eV lower (about 14% of a typical barrier) in 24, and that much higher in 11. Only 10 of the lower ones were converged saddles that lead to the products, and those were at most 0.5 eV lower.", "As a test of the program alone, VASP made r²SCAN+rVV10 single points on the same structures for 1099 steps of smaller fragments without spin. Its barriers differed from our DFT code's by a mean 0.004 eV (0.6% of their mean size), and by at most 0.03."], "outcome": "On the lowest proposed path DFT couldn't converge this step's saddle, so the barrier is only an estimate, which may be too high or too low. The top is no stationary point: DFT relaxed it with its reacting coordinates held where PET-MAD's path was highest, and with springs on any other bond within the adsorbate that was about to part. Its distances from the slab were held too, as a first relaxation slid away from that point or was otherwise unsound. ", "reaction_energy_eV": {"rev-vdW-DF2": -2.04, "r²SCAN+rVV10": -2.37, "optB88-vdW": -1.79, "RPBE": -1.19, "range": "1.18 eV, 64% of their mean size (0.58 eV without RPBE)", "signs": "agree"}, "in_rev-vdW-DF2": {"apart": {"SiH3OCH(CH2N(CH3)2)(CH3)*": "no bond to the slab", "SiH2OCH(CH2N(CH3)2)(CH3)*": "N to 1 Ni; Si to 3 Ni; H to 1 Ni (×2)", "H*": "H to 3 Ni"}, "at_the_top": {"bonds_to_the_slab_Å": {"H13–Ni(s)": [1.74]}, "own_bonds_Å": {"C1–C5": 1.52, "C5–C7": 1.53, "C7–H8": 1.15, "C7–N10": 1.44, "N10–C11": 1.43, "C11–H13": 1.17, "N10–C15": 1.45, "C5–O19": 1.43, "O19–Si20": 1.66, "Si20–H21": 1.49, "Si20–H22": 1.49, "Si20–H23": 1.49}, "bader_charge_e": 0.12, "bader_charges_e": {"C1": 0.01, "C5": 0.51, "C7": 0.35, "N10": -0.98, "C11": 0.32, "C15": 0.33, "O19": -1.35, "Si20": 2.81}, "work_function_eV": {"clean": 5.33, "with_it": 4.51}, "d_band_centre_of_the_bonded_atoms_when_clean_eV": -1.46, "moment_of_the_cell_μB": {"clean": 41.45, "with_it": 41.05}, "largest_move_of_a_slab_atom_Å": 0.06, "wavenumbers_cm-1": "24 30 44 52 58 92 94 112 148 171 185 204 238 246 306 325 390 399 446 489 532 675 681 736 831 854 899 912 936 950 963 982 1035 1056 1061 1087 1094 1112 1177 1198 1257 1293 1303 1311 1326 1335 1369 1393 1398 1411 1428 1431 1437 1450 2143 2149 2181 2197 2376 2768 2799 2814 2965 2966 2972 2980 3019 3033 3038", "structure_Å": "C1 0.00 0.00 3.05; H2 0.08 0.78 3.82; H3 -1.01 -0.42 3.07; H4 0.15 0.49 2.07; C5 1.04 -1.08 3.29; H6 0.87 -1.90 2.55; C7 2.45 -0.51 3.09; H8 2.54 -0.19 1.98; H9 2.55 0.42 3.67; N10 3.52 -1.40 3.45; C11 3.65 -2.58 2.66; H12 4.29 -3.33 3.15; H13 4.27 -2.32 1.70; H14 2.69 -3.03 2.40; C15 4.79 -0.73 3.71; H16 5.21 -0.30 2.77; H17 5.51 -1.46 4.11; H18 4.64 0.08 4.44; O19 0.88 -1.57 4.62; Si20 1.07 -3.16 5.04; H21 2.47 -3.49 5.44; H22 0.70 -4.02 3.87; H23 0.16 -3.42 6.19; Ni(s) 3.71 -2.46 0.05"}}, "notes": ["SiH3OCH(CH2N(CH3)2)(CH3)* is taken as it lands from the gas, with no full bond from its Si to the slab. A form with one may be much lower, and may be the one in which it lands on another face.", "In RPBE the reactant lies above the free molecule at this structure, so that method's rates here mean little."], "doubts": ["Some of these results are doubtful; see the notes after them."], "notes_on_the_results": {"doubts": ["On PET-MAD the molecule broke as it landed in 67 of 112 tries, so it probably also has a faster way to split than this one."]}, "run_times": ["a search for a fragment's poses with the learned potential PET-MAD (87 atoms): 979 s on 16 vCPUs (AMD EPYC).", "a search for a step's saddles with the learned potential PET-MAD (87 atoms): 1,832 s on 16 vCPUs (Intel Xeon).", "rev-vdW-DF2 search for a saddle and its ends in our DFT code, with the learned potential PET-MAD choosing the steps (87 atoms): 4,513 s on 16 vCPUs (AMD EPYC).", "rev-vdW-DF2 relaxation of a slab in our DFT code (64 atoms): 78 s on 16 vCPUs (AMD EPYC).", "rev-vdW-DF2 single point on a slab in our DFT code, with a search for lower electronic states, 3 runs (64 to 87 atoms): 213 to 412 s each on 16 vCPUs (AMD EPYC, Intel Xeon).", "r²SCAN+rVV10 single point on a slab in our DFT code, with a search for lower electronic states, 2 runs (64 to 87 atoms): 792 to 1,220 s each on 16 vCPUs (Intel Xeon).", "optB88-vdW single point on a slab in our DFT code, with a search for lower electronic states, 2 runs (64 to 87 atoms): 238 to 243 s each on 16 vCPUs (AMD EPYC).", "RPBE single point on a slab in our DFT code, with a search for lower electronic states, 2 runs (64 to 87 atoms): 162 to 350 s each on 16 vCPUs (AMD EPYC).", "searches for saddles and their ends with a learned potential, and not DFT (87 atoms): 13 s on one shared H100.", "rev-vdW-DF2 relaxation of a held top in our DFT code, with the learned potential PET-MAD choosing the steps (87 atoms): 220 s on 16 vCPUs (Intel Xeon).", "rev-vdW-DF2 force constants of an adsorbate by finite differences in our DFT code, 4 runs (87 atoms): 864 to 2,739 s each on 16 vCPUs (AMD EPYC, Intel Xeon)."]}